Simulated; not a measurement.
{"material": "Hf0.5Zr0.5O2 with Se on 6.25% of the anion sites, stress-free", "series": ["Hf0.5Zr0.5O2 with n Se on anion sites, in a cell of 32 formula units, stress-free: the number n changes", "Fluorite oxides with 4 Se on anion sites, in a cell of 32 formula units, stress-free: the host changes"], "method": "Plane-wave PAW DFT in our DFT code, with static nuclei, in a neutral periodic cell of 32 formula units, Hf16Zr16O60Se4. Structures were searched with the learned potential PET-MAD, which also proposed the steps, and relaxed on r²SCAN+rVV10's forces at the k-point (¼, ¼, ¼). Values in r²SCAN, PBEsol and LDA are each relaxed again in that functional, on its own lattice, and HSE06's are single points on the r²SCAN+rVV10 structures. Energies, gaps and charges are taken on four k-points that include Γ, after a search for lower electronic states, which also tries spin in the main method, and in the others if the gap is narrow. A gap is between the last filled and the first empty level there, a defect's included. The smooth cutoff is centred at 570 eV, or 510 eV in HSE06. The cell's edges are free and its angles held. The polar phase's long axis is a, its polar and spacer layers alternate along b, and its polar axis is c. Space groups are those of the pure oxides. The starting state was tested for a plateau by relaxing its atoms further, towards 0.001 eV/Å, and then its cell if they moved, and any fall of over 0.5 meV per formula unit was kept. The reversed states and any minimum on a route weren't tested so. The cations are in one fixed quasi-random arrangement. Coordinations are Hoppe's effective ones, with their weighted bond lengths. The dopants' and vacancies' sites aren't searched again in the reversed state, so it can differ in energy. Uniform reversal is a climbing elastic band on which the rows of anions along c are held in step, as is the ions' net shift along a and b. The atoms are otherwise free. A barrier is its top over the starting state. That top wasn't tested for a second unstable direction, so a lower way may lie beside it. The polarisation is half the charge that a reversal moves along c, by Berry phases. Those phases, and the images' and the reversed state's energies, are at (¼, ¼, ¼). The steepest slope is the field along c at which the band's own path would run downhill throughout. Nothing is relaxed in a field, so it only estimates the intrinsic coercive field. Real films switch by nuclei and moving walls, at lower fields. The free path holds no atoms, and its barrier depends on the cell's size. It was searched with PET-MAD, on which its way between the saddles rests. The other methods have only the saddle that is highest in the main one.", "known_errors": ["The checks against measurements give mean differences, for r²SCAN+rVV10 unless another method is named. Our marks were set beforehand. A value's is in brackets, and changes between compositions or stresses have to be within 50% of their size, with 80% going the right way.", "The polarisation by the tetragonal route, against spontaneous ones inferred from Y-doped HfO2 films: 12% off on 3 values (mark 20%). This met our marks.", "That polarisation, against √3 times the remanent one of (111) HfO2 films with Ce, Y or Zr: 2.1 times as large on 5 values (mark 20%); the changes are 46% off; 2 of 2 go the right way. This missed our marks. A remanent value counts only the part of a film that is polar and switches.", "The steepest slope of a uniform reversal's energy against its polarisation, on the route where it's least, against the coercive fields along c of (111) HfO2 films with Ce, Y or Zr: 7.7 times as large on 5 values (mark 50%). This missed our marks. Films switch by nuclei and moving walls.", "Barriers have no measured values. Other dopants weren't checked, nor the effects of vacancies or strain.", "VASP's r²SCAN+rVV10 differs by 4% on 22 barriers (of 74 meV per formula unit on average).", "In undoped crystals, on 24 barriers (of 106 meV per formula unit on average), the differences from the RPA are 5% for r²SCAN+rVV10, 7% for r²SCAN, 5% for PBEsol, 9% for LDA and 12% for HSE06.", "The free path is searched twice, the second time harder, and the lower sound one is kept. ", "Our DFT code warns that the Berry phases' mesh is coarse, but 2×2×4 k-points changed 15 polarisations by 0.3% at most.", "Another quasi-random arrangement of the dopants changed 48 uniform barriers by 11% on average, and 37 meV per formula unit at most."], "doubts": ["Some of these results are doubtful; see the notes after them."], "starting_state": {"r²SCAN+rVV10": {"a_b_c_A": [5.308, 5.163, 5.106], "volume_per_cation_site_A3": 34.98, "by_element": {"Hf": {"coordination": 6.3, "bond_A": 2.14, "bader_charge_e": 2.68}, "Zr": {"coordination": 6.3, "bond_A": 2.16, "bader_charge_e": 2.64}, "O": {"coordination": 3.3, "bond_A": 2.145, "bader_charge_e": -1.35}, "Se": {"coordination": 4.1, "bond_A": 2.662, "bader_charge_e": -1.04}}, "mean_anion_shifts_from_fluorite_A": {"tetragonal_along_a": 0.388, "polar_along_c": 0.382, "antipolar_along_c": 0.389}}, "gap_eV": {"r²SCAN+rVV10": 2.17, "HSE06": 2.87}}, "uniform_reversal": {"by the tetragonal structure": {"motion": "The threefold oxygens go back through their fluorite sites, and the same layers end polar.", "barrier_meV_per_formula_unit": null, "polarisation_uC_per_cm2": {"r²SCAN+rVV10": 64.9, "r²SCAN": 62.7, "PBEsol": 64.6, "LDA": 66.6}, "reversed_state's_energy_meV_per_formula_unit": {"r²SCAN+rVV10": 8.0, "r²SCAN": 6.9, "PBEsol": 7.2, "LDA": 7.3}, "no_field": "In r²SCAN+rVV10, r²SCAN, PBEsol and LDA the band takes another way, or is too irregular for one.", "r²SCAN+rVV10": {"tetragonal_minimum": "none, so the band may pass by other structures", "anions'_mean_travel_against_the_cations_A": 0.727, "effective_charge_of_an_anion_over_that_travel_e": -1.95, "images": {"charge_switched_uC_per_cm2": [0.0, 9.0, 17.4, 27.1, 37.6, 54.7, 62.6, 70.7, 65.0, 60.7, 62.4, 68.2, 68.5, 68.3, 82.3, 99.1, 112.9, 121.3, 129.8], "energy_meV_per_formula_unit": [0.0, 10.9, 39.1, 74.1, 100.1, 124.4, 117.4, 140.4, 122.6, 94.4, 113.3, 99.4, 138.8, 128.8, 116.1, 82.4, 46.2, 19.9, 8.0], "largest_force_left_eV_per_A": 1.63}}, "top": {"r²SCAN+rVV10": {"a_b_c_A": [5.405, 5.217, 5.199], "volume_per_cation_site_A3": 36.65, "by_element": {"Hf": {"coordination": 5.7, "bond_A": 2.117, "bader_charge_e": 2.67}, "Zr": {"coordination": 5.7, "bond_A": 2.128, "bader_charge_e": 2.65}, "O": {"coordination": 3.0, "bond_A": 2.12, "bader_charge_e": -1.34}, "Se": {"coordination": 3.5, "bond_A": 2.6, "bader_charge_e": -1.07}}, "mean_anion_shifts_from_fluorite_A": {"tetragonal_along_a": 0.41, "polar_along_c": -0.011, "antipolar_along_c": 0.022}}, "gap_eV": {"r²SCAN+rVV10": 2.33, "HSE06": 3.04}}}, "with the layers changing roles": {"motion": "The spacer layers turn polar as the polar ones turn into spacers. Halfway is the Pbcn structure, or the tetragonal one where the antipolar shift vanishes.", "barrier_meV_per_formula_unit": {"r²SCAN+rVV10": 125.6, "r²SCAN": 88.9, "PBEsol": 123.2, "HSE06": 78.3}, "HSE06_along_the_band": {"about": "The r²SCAN+rVV10 top is image 6, where the start is 0. HSE06 was run on each inner image whose r²SCAN+rVV10 energy over the start is positive and exceeds 80% of HSE06's at that top, and its highest counts as its top. Its own path wasn't relaxed.", "energy_by_image_meV_per_formula_unit": {"3": 60.1, "4": 74.5, "5": 76.4, "6": 70.1, "7": 55.9, "8": 45.9, "9": 54.0, "10": 55.2, "11": 52.6, "12": 58.4, "13": 69.8, "14": 78.3, "15": 72.5, "the band's end": 67.8}}, "polarisation_uC_per_cm2": {"r²SCAN+rVV10": 51.6, "r²SCAN": 49.4, "PBEsol": 51.7, "LDA": 53.6}, "steepest_slope_as_a_field_there_and_back_MV_per_cm": {"r²SCAN+rVV10": [18.3, 16.7], "r²SCAN": [15.4, 9.5], "PBEsol": [17.9, 18.0]}, "reversed_state's_energy_meV_per_formula_unit": {"r²SCAN+rVV10": 82.5, "r²SCAN": 71.5, "PBEsol": 73.9, "LDA": 82.7}, "no_field": "In LDA the band takes another way, or is too irregular for one.", "antipolar_shift_near_halfway_A": {"r²SCAN+rVV10": 0.39, "r²SCAN": 0.4, "PBEsol": 0.39, "LDA": 0.27}, "r²SCAN+rVV10": {"anions'_mean_travel_against_the_cations_A": 0.576, "effective_charge_of_an_anion_over_that_travel_e": -1.96, "images": {"charge_switched_uC_per_cm2": [0.0, 8.9, 18.1, 28.1, 37.5, 46.8, 54.5, 63.1, 68.9, 77.3, 77.7, 79.0, 82.2, 86.1, 92.9, 98.7, 103.1], "energy_meV_per_formula_unit": [0.0, 12.3, 46.2, 82.5, 108.2, 121.9, 125.9, 120.2, 113.7, 117.8, 123.5, 118.7, 119.0, 119.8, 113.4, 95.2, 82.5], "largest_force_left_eV_per_A": 0.08}}, "top": {"r²SCAN+rVV10": {"a_b_c_A": [5.666, 5.117, 5.234], "volume_per_cation_site_A3": 37.94, "by_element": {"Hf": {"coordination": 5.3, "bond_A": 2.084, "bader_charge_e": 2.68}, "Zr": {"coordination": 5.4, "bond_A": 2.117, "bader_charge_e": 2.65}, "O": {"coordination": 2.8, "bond_A": 2.098, "bader_charge_e": -1.35}, "Se": {"coordination": 3.5, "bond_A": 2.591, "bader_charge_e": -1.06}}, "mean_anion_shifts_from_fluorite_A": {"tetragonal_along_a": 0.545, "polar_along_c": 0.092, "antipolar_along_c": 0.38}}, "gap_eV": {"r²SCAN+rVV10": 1.92, "HSE06": 2.59}}}, "across the cation planes": {"motion": "The threefold oxygens go on through a plane of cations, by the Pbcm structure. That moves charge the opposite way to the other two routes.", "barrier_meV_per_formula_unit": {"r²SCAN+rVV10": 55.6, "r²SCAN": 60.6, "PBEsol": 56.4, "LDA": 56.4, "HSE06": 68.0}, "polarisation_uC_per_cm2": {"r²SCAN+rVV10": 51.3, "r²SCAN": 53.2, "PBEsol": 52.4, "LDA": 52.3}, "steepest_slope_as_a_field_there_and_back_MV_per_cm": {"r²SCAN+rVV10": [7.9, 6.5], "r²SCAN": [8.4, 6.9], "PBEsol": [7.9, 7.0], "LDA": [7.7, 7.4]}, "reversed_state's_energy_meV_per_formula_unit": {"r²SCAN+rVV10": 10.9, "r²SCAN": 9.9, "PBEsol": 9.1, "LDA": 10.1}, "r²SCAN+rVV10": {"anions'_mean_travel_against_the_cations_A": 0.541, "effective_charge_of_an_anion_over_that_travel_e": -2.07, "images": {"charge_switched_uC_per_cm2": [0.0, 7.1, 15.7, 26.4, 38.1, 49.3, 64.7, 77.6, 88.2, 97.0, 102.6], "energy_meV_per_formula_unit": [0.0, 4.6, 16.6, 34.3, 51.0, 55.3, 49.9, 39.7, 26.1, 15.5, 10.9], "largest_force_left_eV_per_A": 0.07}}, "top": {"r²SCAN+rVV10": {"a_b_c_A": [5.352, 5.097, 5.093], "volume_per_cation_site_A3": 34.73, "by_element": {"Hf": {"coordination": 6.1, "bond_A": 2.136, "bader_charge_e": 2.68}, "Zr": {"coordination": 5.9, "bond_A": 2.141, "bader_charge_e": 2.63}, "O": {"coordination": 3.2, "bond_A": 2.13, "bader_charge_e": -1.34}, "Se": {"coordination": 4.4, "bond_A": 2.716, "bader_charge_e": -1.07}}, "mean_anion_shifts_from_fluorite_A": {"tetragonal_along_a": 0.384, "polar_along_c": 0.64, "antipolar_along_c": 0.636}}, "gap_eV": {"r²SCAN+rVV10": 2.14, "HSE06": 2.82}}}}, "easiest_uniform_route": {"r²SCAN+rVV10": "across the cation planes", "r²SCAN": "across the cation planes", "PBEsol": "across the cation planes", "HSE06": "across the cation planes"}, "lowest_free_path_found": {"search": "PET-MAD relaxed 14 paths, towards 3 reversed states. The one that was kept, by its r²SCAN+rVV10 top, began as the route across the cation planes, taken by single rows of oxygen. It has 8 high summits in PET-MAD, of which r²SCAN+rVV10 refined 3.", "barrier_meV_per_formula_unit": {"r²SCAN+rVV10": 11.0}, "PET-MAD": {"deepest_well_on_the_way_under_both_polar_states_meV_per_formula_unit": 35}, "r²SCAN+rVV10": {"barrier_eV_per_cell": 0.35, "barrier_over_the_lowest_uniform_one": 0.2, "rows_of_oxygen_at_the_top": {"under a fifth of the way": 3, "on their way": 5, "over four fifths of the way": 0}}, "top": {"r²SCAN+rVV10": {"a_b_c_A": [5.3, 5.156, 5.16], "volume_per_cation_site_A3": 35.25, "by_element": {"Hf": {"coordination": 6.3, "bond_A": 2.139, "bader_charge_e": 2.68}, "Zr": {"coordination": 6.2, "bond_A": 2.152, "bader_charge_e": 2.63}, "O": {"coordination": 3.3, "bond_A": 2.139, "bader_charge_e": -1.35}, "Se": {"coordination": 4.4, "bond_A": 2.689, "bader_charge_e": -1.05}}, "mean_anion_shifts_from_fluorite_A": {"tetragonal_along_a": 0.363, "polar_along_c": 0.554, "antipolar_along_c": 0.551}}, "gap_eV": {"r²SCAN+rVV10": 2.25, "HSE06": 2.93}}}, "changes": {"from": "Hf0.5Zr0.5O2, stress-free", "the barrier to uniform reversal with the layers changing roles, in meV per formula unit": {"HSE06": 24.0, "methods_agree_on_the_sign": "yes among these, but there is no value in LDA"}, "the barrier to uniform reversal across the cation planes, in meV per formula unit": {"r²SCAN+rVV10": -92.6, "r²SCAN": -101.2, "PBEsol": -96.0, "LDA": -91.9, "HSE06": -113.5, "methods_agree_on_the_sign": "yes"}, "the barrier on the lowest free path found, in meV per formula unit": {"r²SCAN+rVV10": -45.8}, "the polarisation that reverses by the tetragonal structure, in μC/cm²": {"r²SCAN+rVV10": 11.1, "r²SCAN": 10.7, "PBEsol": 10.1, "LDA": 9.9, "methods_agree_on_the_sign": "yes"}, "the polarisation that reverses across the cation planes, in μC/cm²": {"r²SCAN+rVV10": -16.0, "r²SCAN": -15.3, "PBEsol": -14.6, "LDA": -14.4, "methods_agree_on_the_sign": "yes"}}, "r²SCAN+rVV10_structure_at_the_top_across_the_cation_planes": {"cell_A": [[10.704, 0.0, 0.0], [0.0, 10.193, 0.0], [0.0, 0.0, 10.186]], "fractional_positions": {"Hf": "0.0112 0.0061 0.9645; 0.0146 0.0105 0.4909; 0.9802 0.2459 0.7275; 0.0184 0.5105 0.5099; 0.9923 0.6749 0.2364; 0.2629 0.2418 0.5010; 0.2658 0.7463 0.4889; 0.4892 0.2447 0.2377; 0.4763 0.2492 0.7260; 0.5113 0.5122 0.9607; 0.5138 0.5067 0.5004; 0.4817 0.6963 0.2412; 0.7287 0.0116 0.7215; 0.7610 0.2461 0.9511; 0.7715 0.2480 0.4942; 0.7685 0.6956 0.9881", "Zr": "0.0055 0.2359 0.2410; 0.0185 0.5037 0.9613; 0.9745 0.7511 0.7363; 0.2704 0.0187 0.2373; 0.2256 0.0055 0.7291; 0.2586 0.2417 0.9695; 0.2396 0.5078 0.2376; 0.2341 0.5131 0.7278; 0.2568 0.7378 0.9705; 0.4911 0.0145 0.9602; 0.5143 0.0162 0.4957; 0.4785 0.7520 0.7301; 0.7485 0.0790 0.2230; 0.7326 0.4981 0.2648; 0.7282 0.5080 0.7280; 0.7649 0.7494 0.5049", "O": "0.1359 0.1541 0.1058; 0.1399 0.1518 0.3619; 0.1197 0.1503 0.6094; 0.1164 0.1521 0.8547; 0.0620 0.4226 0.2314; 0.1935 0.4235 0.4995; 0.0526 0.4346 0.7259; 0.1911 0.4233 0.9650; 0.1319 0.6364 0.1048; 0.1278 0.6358 0.3693; 0.1248 0.6566 0.6125; 0.1242 0.6491 0.8546; 0.1904 0.9260 0.5050; 0.0463 0.9348 0.7397; 0.1912 0.9231 0.9542; 0.3773 0.1226 0.0959; 0.3786 0.1261 0.3669; 0.3704 0.1010 0.6097; 0.3622 0.1086 0.8463; 0.3179 0.3363 0.2274; 0.4395 0.3273 0.5139; 0.2951 0.3250 0.7264; 0.4377 0.3356 0.9524; 0.3767 0.5958 0.1073; 0.3744 0.5906 0.3694; 0.3718 0.6056 0.6109; 0.3703 0.6042 0.8567; 0.3100 0.8156 0.2679; 0.4408 0.8325 0.5115; 0.2969 0.8229 0.7251; 0.4315 0.8309 0.9496; 0.6354 0.2033 0.1077; 0.6303 0.1647 0.3649; 0.6214 0.1581 0.6089; 0.6130 0.1597 0.8513; 0.5554 0.4214 0.2729; 0.6951 0.4297 0.4938; 0.5456 0.4352 0.7200; 0.6901 0.4280 0.9360; 0.6214 0.6135 0.1074; 0.6181 0.6421 0.3694; 0.6200 0.6522 0.6109; 0.6224 0.6559 0.8557; 0.6870 0.9304 0.5184; 0.5460 0.9373 0.7386; 0.8878 0.1443 0.0970; 0.8849 0.1103 0.3653; 0.8735 0.1013 0.6069; 0.8735 0.1073 0.8456; 0.8144 0.3228 0.2719; 0.9494 0.3273 0.5096; 0.7969 0.3216 0.7149; 0.9363 0.3344 0.9316; 0.8774 0.5680 0.1064; 0.8824 0.5798 0.3713; 0.8716 0.6024 0.6134; 0.8714 0.5957 0.8520; 0.9431 0.8313 0.5174; 0.7963 0.8257 0.7185; 0.9438 0.8137 0.9483", "Se": "0.0499 0.9191 0.2223; 0.5325 0.9418 0.2286; 0.7168 0.9393 0.9824; 0.7901 0.8177 0.2458"}}, "notes_on_the_results": {"doubts": ["A force of 1.63 eV/Å is left in the top of the route by the tetragonal structure, so its energy isn't given.", "In r²SCAN, PBEsol and LDA, the top of the route by the tetragonal structure didn't settle, so it has no value there.", "In PBEsol the band by the tetragonal structure doubles back, so its top isn't counted as this route's barrier.", "In LDA the band by the tetragonal structure doubles back, so its top isn't counted as this route's barrier.", "In LDA, the top of the route with the layers changing roles didn't settle, so it has no value there.", "In PET-MAD the free path passes through a structure 35 meV per formula unit below both polar states. The barrier that is given counts from the start, and the climb out of that structure is larger.", "The structure found as the free path's top lies no higher than an end of its path in r²SCAN (7.1 meV per formula unit), PBEsol (4.0 meV per formula unit), LDA (8.9 meV per formula unit) and HSE06 (4.6 meV per formula unit), so it's no top there, and isn't given as a barrier."]}, "run_times": ["tighter r²SCAN+rVV10 relaxations of the phases in our DFT code, 5 runs (96 atoms): 70 to 91 s each on 8 vCPUs (AMD EPYC 9755).", "one route's r²SCAN+rVV10 relaxations and elastic bands in our DFT code, with starts and steps from PET-MAD, 3 runs (96 atoms): 937 to 11,921 s each on 8 vCPUs (AMD EPYC 9755).", "a search for paths with PET-MAD, and its r²SCAN+rVV10 saddles in our DFT code, 2 runs (96 atoms): 1,440 to 1,858 s each on 16 vCPUs (Intel Xeon 6975P-C).", "r²SCAN+rVV10 single points in our DFT code, with a search for lower electronic states and Bader charges (96 atoms): 2,126 s on 8 vCPUs (AMD EPYC 9755).", "the phases, bands and saddle relaxed again in r²SCAN, in our DFT code, with steps from PET-MAD (96 atoms): 16,673 s on 8 vCPUs (AMD EPYC 9755).", "tighter r²SCAN relaxations of the phases in our DFT code (96 atoms): 392 s on 8 vCPUs (AMD EPYC 9755).", "r²SCAN single points in our DFT code, with a search for lower electronic states (96 atoms): 1,332 s on 8 vCPUs (AMD EPYC 9755).", "the phases, bands and saddle relaxed again in PBEsol, in our DFT code, with steps from PET-MAD (96 atoms): 20,745 s on 8 vCPUs (AMD EPYC 9755).", "tighter PBEsol relaxations of the phases in our DFT code (96 atoms): 333 s on 8 vCPUs (AMD EPYC 9755).", "PBEsol single points in our DFT code, with a search for lower electronic states (96 atoms): 483 s on 8 vCPUs (AMD EPYC 9755).", "the phases, bands and saddle relaxed again in LDA, in our DFT code, with steps from PET-MAD (96 atoms): 15,817 s on 8 vCPUs (AMD EPYC 9755).", "tighter LDA relaxations of the phases in our DFT code (96 atoms): 201 s on 8 vCPUs (AMD EPYC 9755).", "LDA single points in our DFT code, with a search for lower electronic states (96 atoms): 209 s on 8 vCPUs (AMD EPYC 9755).", "HSE06 single points in our DFT code, with a search for lower electronic states, 4 runs (96 atoms): 15 to 120 s each on one H100.", "r²SCAN+rVV10 single points in our DFT code, with a search for lower electronic states and Berry phases (96 atoms): 3,519 s on 8 vCPUs (AMD EPYC 9755).", "r²SCAN single points in our DFT code, with a search for lower electronic states and Berry phases (96 atoms): 2,954 s on 8 vCPUs (AMD EPYC 9755).", "PBEsol single points in our DFT code, with a search for lower electronic states and Berry phases (96 atoms): 1,279 s on 8 vCPUs (AMD EPYC 9755).", "LDA single points in our DFT code, with a search for lower electronic states and Berry phases (96 atoms): 1,203 s on 8 vCPUs (AMD EPYC 9755)."]}